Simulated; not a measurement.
{"formula": "CaMn2AsO4", "space_group": "C2", "property": "magnetic ground state among collinear orders", "method": {"name": "r²SCAN+U (U = 1.7 eV on Mn)", "program": "dft", "known_error": "On oxides and halides with a U in our tests, it told rightly whether a magnet has a net moment or is an antiferromagnet in 158 of 184, missed measured ordered moments by 0.3 μB on average, and gave an order to 10 of 11 that really have none. Its competing phases and elements may have used any of our builds. Put on one zero, their energies agreed within 0.13 meV per atom in nine of ten, but about one magnetic run in fifty ended in another state."}, "notes": ["The moments are spins alone, and a site's is that within a sphere whose radius is about 0.4 of its atom's shortest bond.", "A label such as Mn1 counts that element's sites, in the structure's order.", "In our tests on oxides, the gap in r²SCAN with a U missed measured ones by 0.5 eV on average, and was about as often too wide as too narrow."], "caution": "Some of these results are doubtful; see the notes after them.", "structure": {"cell": {"a": 8.593, "b": 9.77, "c": 6.273, "beta": 124.76}, "sites": [["Ca", "4c", 0.2481, 0, 0.2799], ["Mn", "4c", 0.015, 0.7102, 0.2649], ["Mn", "4c", 0.1924, 0.4115, 0.1615], ["As", "4c", 0.0659, 0.2069, 0.7438], ["O", "4c", 0.0206, 0.4953, 0.2598], ["O", "4c", 0.0864, 0.0256, 0.8149], ["O", "4c", 0.196, 0.7312, 0.6669], ["O", "4c", 0.1983, 0.7614, 0.1526]], "relaxed_in": "r²SCAN+U (U = 1.7 eV on Mn)", "starting_structure": "a calculated one from the Alexandria database"}, "values": {"magnetic_order": "antiferromagnetic", "kind_of_order_is_decided_in_this_method": true, "net_moment_μB_per_formula_unit": 0.0, "site_moments_μB": {"Mn1": [4.07, -4.07], "Mn2": [3.95, -3.95]}, "list_of_orders": [{"order": "the ground state's order (spins opposed in all of the Mn2–Mn2 pairs at 2.72 Å, none of the Mn1–Mn1 pairs at 3.10 Å, all of the Mn1–Mn2 pairs at 3.15 Å and all at 3.52 Å)", "energy_meV_per_magnetic_atom": -92}, {"order": "spins opposed in all of the Mn2–Mn2 pairs at 2.72 Å, none of the Mn1–Mn1 pairs at 3.10 Å, all of the Mn1–Mn2 pairs at 3.15 Å and none at 3.52 Å", "energy_meV_per_magnetic_atom": -79}, {"order": "spins opposed in all of the Mn2–Mn2 pairs at 2.72 Å, all of the Mn1–Mn1 pairs at 3.10 Å, all of the Mn1–Mn2 pairs at 3.15 Å and all at 3.52 Å", "energy_meV_per_magnetic_atom": -75}, {"order": "parallel spins", "energy_meV_per_magnetic_atom": 0}]}, "ground_state": {"method": "r²SCAN+U", "program": "dft", "energy_above_hull_meV_per_atom": 163}, "notes_on_the_results": {"notes": ["By their coarse meshes of k-points, the list's energies can be several meV off.", "The crystal's relaxation began in space group C2/c with 16 atoms in the primitive cell, and didn't keep that symmetry.", "Spins are opposed in all of the Mn2–Mn2 pairs at 2.72 Å and in none of the Mn1–Mn1 pairs at 3.10 Å.", "This is the lowest state found from 38 collinear starts. The list's distances and energies, per Mn, are from rougher runs with fewer k-points, on one structure close to the final one. With the two compared states relaxed and with the full k-points, this state lies 86 meV per Mn below parallel spins. The list leaves out further states."]}}